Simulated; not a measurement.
{"formula": "Sr3ZnGa3", "space_group": "C2/m", "property": "Bader charges", "method": {"name": "r²SCAN, with Bader's analysis of the density", "program": "our DFT code", "known_error": "In our tests on over 100 crystals, our DFT code's and VASP's mean charges of an element differed by 0.01 e in the median, and by about 0.3 e at most, in perchlorates, where our DFT code's match a calculation with all the electrons."}, "notes": ["Sites are numbered by element in the order of the structure's list, and are given only where an element's atoms differ by 0.05 e or more.", "A Bader charge is not an oxidation state: in a salt it's usually smaller, and in an alloy it also counts how the atoms share the space.", "Our own script averages the atoms' charges, and gives any maximum of the density on a bond between two like atoms of a non-metal or metalloid to those atoms.", "Electrons between the atoms, as in an electride, count as an atom's unless the density has a maximum there."], "structure": {"cell": {"a": 11.262, "b": 4.737, "c": 15.508, "beta": 110.27}, "sites": [["Sr", "4i", 0.0281, 0, 0.2679], ["Sr", "4i", 0.1822, 0, 0.5772], ["Sr", "4i", 0.3339, 0, 0.8881], ["Zn", "4i", 0.3628, 0, 0.107], ["Ga", "4i", 0.0846, 0, 0.9583], ["Ga", "4i", 0.3272, 0, 0.269], ["Ga", "4i", 0.482, 0, 0.5786]], "relaxed_in": "r²SCAN", "starting_structure": "a calculated one from the Alexandria database"}, "values": {"mean_charges_e": {"Sr": 1.29, "Zn": -0.5, "Ga": -1.12}, "charges_of_unlike_sites_e": {"Ga1": -0.79, "Ga2": -1.32, "Ga3": -1.27}, "mean_basin_volumes_Å3": {"Sr": 22.1, "Zn": 24.6, "Ga": 34.4}}, "ground_state": {"method": "r²SCAN", "program": "our DFT code", "energy_above_hull_meV_per_atom": 33, "magnetic_order": "none"}, "run_times": {"this_property": ["Our DFT code, r²SCAN single point with Bader charges (14 atoms, 288 k-points): 31 s on 16 vCPUs (AMD EPYC)."]}}